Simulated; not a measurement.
{"formula": "Cs3RhO3", "space_group": "Cmcm", "property": "relaxed structure and formation energy", "method": {"name": "r²SCAN+rVV10", "program": "dft"}, "notes": ["The hull is built from a list of measured and predicted phases of these elements, in the same method. Most of those were relaxed by a learned potential and then loosely by DFT, which in a few left the potential's cell as it was.", "In our tests the cohesive energies of 22 transition metals missed by 0.4 eV per atom on average, and a compound carries its elements' errors in proportion.", "A label such as Cs1 counts that element's sites, in the structure's order.", "The formation energy is relative to bcc Cs, fcc Rh and O₂ molecules."], "caution": "Some of these results are doubtful; see the notes after them.", "structure": {"cell": {"a": 9.601, "b": 11.923, "c": 6.056}, "sites": [["Cs", "4c", 0, 0.11, 0.25], ["Cs", "8g", 0.1953, 0.3868, 0.25], ["Rh", "4c", 0, 0.7079, 0.25], ["O", "4c", 0, 0.8626, 0.25], ["O", "8g", 0.1688, 0.636, 0.25]], "relaxed_in": "r²SCAN+rVV10", "before_relaxation": {"source": "a calculated one from the Alexandria database", "space_group": "P2_1/m", "cell": {"a": 7.745, "b": 6.139, "c": 8.122, "beta": 99.71}, "sites": [["Cs", "2e", 0.098, 0.25, 0.299], ["Cs", "2e", 0.6424, 0.25, 0.424], ["Cs", "2e", 0.6752, 0.25, 0.9301], ["Rh", "2e", 0.1969, 0.25, 0.7772], ["O", "2e", 0.2845, 0.25, 0.0046], ["O", "2e", 0.3626, 0.25, 0.6325], ["O", "2e", 0.9582, 0.25, 0.6901]]}}, "values": {"formation_energy_eV_per_atom": -1.278, "energy_above_hull_meV_per_atom": 16, "cohesive_energy_eV_per_atom": 3.66, "band_gap_eV": 1.03, "gap_is_direct": false, "least_direct_gap_eV": 1.1, "density_g_per_cm3": 5.27, "volume_Å3_per_atom": 24.76, "magnetic_order": "none", "dimensions_of_bonding": 3, "is_polar": false, "nearest_neighbours_Å": {"Rh–O": 1.83, "Cs–O": 2.94}, "neighbours": {"Cs1": "5 O (1 at 2.95, 2 at 3.05 and 2 at 3.20 Å) [CsO₅ square pyramid]", "Cs2": "5 O at 2.94 to 3.26 Å", "Rh": "3 O (2 at 1.83 and 1 at 1.84 Å) [RhO₃ trigonal plane]", "O1": "1 Rh at 1.84 Å and 5 Cs (2 at 2.94, 1 at 2.95 and 2 at 3.05 Å)", "O2": "1 Rh at 1.83 Å and 5 Cs at 2.98 to 3.26 Å"}, "shortest_distances_of_other_pairs_Å": {"Cs–Rh": 3.62, "Cs–Cs": 3.75}, "lowest_mixture_of_other_formulas": [{"formula": "Cs4RhO4", "space_group": "C2/m", "share_of_atoms": 0.964, "formation_energy_eV_per_atom": -1.342, "structure_is_by_analogy": true}, {"formula": "Rh", "share_of_atoms": 0.036}], "energy_above_that_mixture_meV_per_atom": 16}, "notes_on_the_results": {"notes": ["DFT reaches this structure both by itself and after a learned potential has taken the relaxation's first steps. No distortion of lower symmetry was looked for, except any that an order of spins or orbitals brings, so the crystal may be unstable against one.", "The crystal's relaxation began in space group P2_1/m with 14 atoms in the primitive cell, and ended within 0.03 Å of the higher symmetry of space group Cmcm.", "No other structure of this formula was found to lie lower.", "No moments survive from a start with parallel spins.", "The band gap is indirect, from the zone-boundary point k = (0, 1, 0) to a point near k = (0.5, 0.5, 0.38). The least direct gap lies at the zone-boundary point k = (0.5, 0.5, 0). Here k is in the reciprocal axes of the conventional cell.", "In our tests on compounds of Rh, Ir, Pd, Pt or Au with oxygen or a halogen, so narrow a gap in r²SCAN+rVV10 was typically 45 to 65% narrower than HSE06's, which may itself be too wide."], "on_the_method": {"known_error": "On compounds with a large volume per atom in our tests, it missed measured formation enthalpies by 0.06 eV per atom and volumes by 1.7% on average. Its competing phases and elements may have used any of our builds. Put on one zero, their energies agreed within 0.13 meV per atom in nine of ten, but about one magnetic run in fifty ended in another state."}}, "run_times": {"relaxation_and_ground_state": ["The learned potential PET-MAD, first guess at the structure, which DFT may not use (14 atoms): 19 s on 4 vCPUs (Intel Xeon).", "r²SCAN+rVV10 single point, 2 runs (14 atoms, 24 k-points, spin-polarised): 19 s each on 4 vCPUs.", "r²SCAN+rVV10 relaxation, 4 runs (14 atoms): from 10 s (120 k-points, 2 steps) to 14 s (54 k-points, 6 steps) on 16 vCPUs (AMD EPYC), summing to 47 s.", "r²SCAN+rVV10 relaxation (14 atoms, 16 k-points, 2 steps): 14 s on 4 vCPUs (Intel Xeon).", "r²SCAN+rVV10 single point with band energies, 3 runs (14 atoms, 24 k-points): from 5 s (bands at 31 k-points) to 12 s (bands at 92 k-points) on 16 vCPUs (AMD EPYC), summing to 27 s.", "r²SCAN+rVV10 single point with band energies (14 atoms, 24 k-points, bands at 8 k-points): 11 s on 4 vCPUs (AMD EPYC).", "Together these used 25 vCPU-minutes."]}}